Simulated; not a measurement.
{"formula": "Mn3O4F2", "space_group": "P-1", "property": "orbital make-up of the electronic states", "method": {"name": "r²SCAN+U (U = 1.7 eV on Mn), with Löwdin's projections of the states", "program": "our DFT code", "known_error": "In our tests on eleven compounds of Cr to Ni, VASP's U, which acts on other orbitals than our DFT code's, gave the d states 1 to 9 points more of the valence edge, in one made the lowest empty state another band's, and moved the d states' centre up by up to 0.4 eV and the anion's p down by up to 0.6 in the five where those were compared, while another choice of orbitals often changes a share by 10 to 60% of itself."}, "notes": ["Our DFT code projects the states on free atoms' orbitals, made orthogonal by Löwdin's method, and our own script averages over energy, so counts and shares are approximate.", "A shell's centre is the mean energy of the middle 80% of its filled states, over all its element's atoms, and its marks are the means around their 10% and 90% points. Its count includes its share of the bonds, so a formally empty shell has one too.", "What a shell has below the lowest energy that is counted, as in the 2s bands of N, O and F, is left out, so its count can be short.", "Energies are from the valence-band top, and states are counted down to −12 eV. A shell may have gaps between its marks, so its centre is a mean and needn't be a level. Weight in a distant band can pull a mark far out, and the centre too.", "The U lowers the filled states of the shell that it acts on and raises the empty ones, so these figures depend on its size.", "The shares of the highest filled and the lowest empty state are means over any states that are degenerate with them. Those within 0.3 eV can differ, since a flatter band nearby can outweigh that state.", "The rest of the states lies in shells that aren't named, such as most elements' outer s, or in no orbital, as between the atoms. Most metals' empty p shells aren't projected on, so their neighbours' counts and shares take in part of that weight.", "The remaining notes are on the crystal's structure and ground state.", "In our tests on oxides, the gap in r²SCAN with a U missed measured ones by 0.5 eV on average, and was about as often too wide as too narrow.", "r²SCAN+U can choose the wrong magnetic order, or give one to a crystal that really has none."], "caution": "The crystal's structure or ground state is in some doubt; see the notes after the results.", "structure": {"cell": {"a": 5.407, "b": 5.437, "c": 6.884, "alpha": 74.39, "beta": 73.78, "gamma": 75.99}, "sites": [["Mn", "1a", 0, 0, 0], ["Mn", "1b", 0, 0, 0.5], ["Mn", "2i", 0.3057, 0.3451, 0.1735], ["Mn", "2i", 0.3101, 0.3591, 0.6673], ["O", "2i", 0.0362, 0.6521, 0.6649], ["O", "2i", 0.0889, 0.125, 0.7008], ["O", "2i", 0.2118, 0.2569, 0.9603], ["O", "2i", 0.4275, 0.4352, 0.3748], ["F", "2i", 0.337, 0.7091, 0.9819], ["F", "2i", 0.4008, 0.9387, 0.3268]], "relaxed_in": "r²SCAN+U (U = 1.7 eV on Mn)", "starting_structure": "a calculated one from the Materials Project"}, "values": {"filled_shells": {"Mn 3d": {"electrons_per_atom": 4.8, "centre_eV": -3.64, "lower_mark_eV": -6.1, "upper_mark_eV": -0.8}, "O 2p": {"electrons_per_atom": 5.0, "centre_eV": -3.02, "lower_mark_eV": -5.8, "upper_mark_eV": -0.7}, "F 2p": {"electrons_per_atom": 5.7, "centre_eV": -4.75, "lower_mark_eV": -6.5, "upper_mark_eV": -2.4}}, "shares_within_0.3_eV_of_the_valence_band_top_percent": {"Mn 3d": 45, "O 2p": 38, "F 2p": 14, "the rest": 4}, "shares_within_0.3_eV_of_the_conduction_band_bottom_percent": {"Mn 3d": 68, "O 2p": 15, "F 2p": 7, "the rest": 9}, "shares_of_the_highest_filled_state_percent": {"Mn 3d": 53, "O 2p": 25, "F 2p": 17, "the rest": 4}, "shares_of_the_lowest_empty_state_percent": {"Mn 3d": 73, "F 2p": 9, "O 2p": 9, "the rest": 9}}, "ground_state": {"method": "r²SCAN+U", "program": "our DFT code", "energy_above_hull_meV_per_atom": 34, "magnetic_order": "antiferromagnetic"}, "notes_on_the_results": {"notes": ["The remaining notes are on the crystal's structure and ground state.", "The electrons with a U may settle in several states, and this is the lowest that a search found in this cell."]}, "run_times": {"this_property": ["Our DFT code, r²SCAN+U single point with density of states (36 atoms, 100 k-points, 567-point k-mesh for the density of states, spin-polarised): 3.5 min on 16 vCPUs (AMD EPYC)."]}}